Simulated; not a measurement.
{"formula": "AgIn5S8", "space_group": "F-43m", "property": "point defect", "of": {"defect": "S on In's site", "site": ["In", "16e", 0.6309, 0.6309, 0.6309]}, "method": {"name": "r²SCAN supercell at one k-point, searched from several starting structures in PBEsol, corrected for its size, and set against HSE06's band edges", "program": "VASP 6.6.1, with our DFT code for the band edges and the permittivity, and pydefect 0.10.1 for the correction"}, "notes": ["Only the nearest neighbours are listed, so longer bonds may be left out.", "The remaining notes are on the crystal's structure and ground state.", "r²SCAN puts Cu's and Ag's filled d levels too high, so such a compound's gap is typically 0.6 to 1.1 eV too narrow, and can close."], "caution": "Some of these results are doubtful; see the notes after them.", "structure": {"cell": {"a": 10.882}, "sites": [["Ag", "4a", 0, 0, 0], ["In", "4c", 0.25, 0.25, 0.25], ["In", "16e", 0.6309, 0.6309, 0.6309], ["S", "16e", 0.3839, 0.3839, 0.3839], ["S", "16e", 0.8676, 0.8676, 0.8676]], "relaxed_in": "r²SCAN", "starting_structure": "a calculated one from the Materials Project"}, "values": {"host_band_gap_eV": 0.95, "stable_charges": [1, 0], "further_charges_may_be_stable": true, "transition_levels": [{"charges": "+1/0", "above_valence_band_eV": 0.94, "below_conduction_band_eV": 0.01, "kind": "shallow donor"}], "formation_energy_with_fermi_level_at_valence_band_top_eV": {"+1": 0.74, "0": 1.68}, "formation_energy_with_fermi_level_in_mid_gap_eV": 1.22, "growth_for_these_energies": {"favours_the_defect": "most", "chemical_potentials_from_elements_at_0_K_eV": {"S": 0.0, "In": -1.96}, "in_equilibrium_with": ["elemental S", "solid AgInS₂ from the Materials Project"]}, "opposite_growth": {"chemical_potentials_from_elements_at_0_K_eV": {"S": -1.04, "In": -0.36}, "in_equilibrium_with": ["elemental Ag", "solid InS from the Materials Project"], "adds_to_formation_energy_eV": 2.64}}, "ground_state": {"method": "r²SCAN", "program": "our DFT code", "energy_above_hull_meV_per_atom": 0, "magnetic_order": "none"}, "notes_on_the_results": {"notes": ["Charges from +3 to +1 were calculated, in a supercell of 56 atoms whose images lie 10.9 Å apart. There, at one mean-value k-point, away from Γ, VASP relaxed eleven defect structures with PBEsol, and then, with r²SCAN, the best at each charge that the defect held. A relaxation stops, often at its first step in the second functional, once it is predicted to gain under 4 meV more in the first or 8 meV in the second, and that gain is counted. One that runs out of steps may have up to 50 meV left. The size correction (after Kumagai and Oba) uses a static permittivity of 12.8, from our DFT code's perturbation theory with r²SCAN. That functional gives this crystal a direct gap of only 0.51 eV, so the permittivity is a rough one, from a coarse k-mesh that avoids the points of high symmetry. Of two sites it is on the one that is lowest at a charge of +3, by 0.44 eV in PBEsol. Its other charges were started only there, and on another site its levels may differ.", "Aligned by the mean electrostatic potential, HSE06's valence-band top lies 0.45 eV below r²SCAN's, and its conduction-band bottom 0.08 eV above r²SCAN's, whose gap is 0.43 eV with the supercell's settings. Unless it is said below, a deep level stays put while those edges move, so its depth changes by that edge's shift.", "The level (+1/0) is shallow: no supercell had that charge, and a hydrogen-like model with a calculated band mass of 0.14 free-electron masses binds it by roughly 0.011 eV.", "At a charge of +1, it has 3 S at 2.19 Å, where In had 6 S at 2.58 to 2.70 Å (of which 3 S are now 2.94 to 2.96 Å away), and lies 0.4 Å off the site.", "No run was made at a charge of 0, so a deeper state there isn't ruled out. No run was made at a negative charge, since the search stops where PBEsol shows no level of the defect's own for more electrons, so such a state isn't ruled out.", "The remaining notes are on the crystal's structure and ground state.", "Learned potentials relaxed some other structures of this formula and put them higher, and DFT didn't calculate them, so one may still be lower."], "on_the_method": {"known_error": "This sort of defect wasn't checked systematically, but donors' levels deeper than 0.1 eV were 0.4 eV from measured ones on average, and anion vacancies' 0.6 eV; formation energies were 0.5 eV off for Schottky and Frenkel pairs, nearly all in halides, and a like calculation of neutral oxygen vacancies was 0.8 eV off."}}, "run_times": {"this_property": ["Our DFT code, r²SCAN single point (14 atoms, 3×3×3 k-mesh): 5 s on 4 vCPUs (AMD EPYC 9R45).", "Our DFT code, HSE06 single point with band energies (14 atoms, 4×4×4 k-mesh, bands at 1 k-point): 77 s on 16 vCPUs (Intel Xeon).", "Our DFT code, HSE06 single point (14 atoms, 4×4×4 k-mesh): 43 s on 16 vCPUs (Intel Xeon).", "Our DFT code, r²SCAN single point with band energies (14 atoms, 4×4×4 k-mesh, bands at 4 k-points): 20 s on 4 vCPUs (Intel Xeon).", "Our DFT code, r²SCAN DFPT permittivity and Born charges with their ground state (14 atoms, 3×3×3 k-mesh): 5.4 min on 4 vCPUs (Intel Xeon).", "Our DFT code, r²SCAN DFPT Γ-point phonons with their ground state (14 atoms, 3×3×3 k-mesh): 10 min on 16 vCPUs (Intel Xeon).", "pydefect, finite-size charge corrections, 12 runs: 2 to 3 s each on 4 vCPUs (Intel Xeon), summing to 25 s.", "Its runs, timed or not, include those on the perfect crystal, and any on an element, but not those behind its hull of competing phases."]}}